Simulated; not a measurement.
{"formula": "NaCa3OsO6", "space_group": "R-3c", "property": "band gap", "method": {"name": "HSE06, without phonons or spin–orbit coupling", "program": "dft", "known_error": "In our one test on a magnet of a 4d or 5d metal HSE06's gap was about 2 eV wider than the measured one, and in 44 magnetic insulators of 3d metals it missed by 0.7 eV on average."}, "notes": ["Excitations within a partly filled d shell can absorb light far below this gap.", "Spin–orbit coupling, which is left out, may change this gap.", "Coordinates of k are in the reciprocal axes of the conventional cell.", "The remaining notes are on the crystal's structure and ground state.", "The magnetic orders were compared without spin–orbit coupling, which is strong on Os, and can change which is lowest.", "r²SCAN can choose the wrong magnetic order, or give one to a crystal that really has none."], "values": {"band_gap_eV": 2.72, "gap_type": "direct", "valence_top_at": "zone-boundary point k = (0, 1, 0.5)", "conduction_bottom_at": "zone-boundary point k = (0, 1, 0.5)", "least_direct_gap_eV": 2.72, "band_gap_with_spin_orbit_eV": null}, "structure": {"cell": {"a": 9.254, "c": 11.157}, "sites": [["Na", "6a", 0, 0, 0.25], ["Ca", "18e", 0.3529, 0, 0.25], ["Os", "6b", 0, 0, 0], ["O", "36f", 0.0319, 0.1892, 0.3996]], "relaxed_in": "r²SCAN", "starting_structure": "a guess, made by putting other elements into another crystal's structure, and relaxing or resizing it with learned potentials"}, "ground_state": {"method": "r²SCAN", "program": "dft", "energy_above_hull_meV_per_atom": 0, "band_gap_eV": 1.45, "band_gap_with_spin_orbit_eV": 1.21, "magnetic_order": "antiferromagnetic"}, "notes_on_the_results": {"notes": ["The valence bands are as high at the zone-boundary point k = (0.5, 0, 0.5), to within 0.01 eV.", "HSE06 with spin–orbit coupling isn't set up here for magnets. The change that the coupling makes in r²SCAN would leave a gap of 2.48 eV, but what it does to this partly filled shell there needn't hold in HSE06."]}, "run_times": {"this_property": ["HSE06 single point (22 atoms, 32 k-points, spin-polarised): 44 s on 16 vCPUs (Intel Xeon)."]}}